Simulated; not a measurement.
{"material": "Pd₃B on c-BN(001)", "family": "contacts to nitride semiconductors", "design": {"semiconductor": "c-BN", "face": "(001)", "contact": "Pd3B"}, "name": "Pd₃B on c-BN(001)", "semiconductor": "c-BN", "semiconductor_face": "(001)", "contact": "Pd3B", "contact_structure": "relaxed from COD 1511295", "contact_space_group": "Pnma", "spin": "none, so any magnetic order is left out", "terminating_element": null, "segregated_element": null, "method": "Periodic cells of alternating semiconductor and contact, each with two interfaces and its own orientation of the contact, which takes the strain. The learned potential PET-MAD chose each cell's endings and arrangement. Our DFT code then relaxed all but the semiconductor's middle in r²SCAN (PAW, 480 eV). A barrier joins r²SCAN's Fermi level to the bulk's HSE06 band edges through the electrostatic potential in that middle, with spin–orbit coupling in the valence edge. It and the interface energy are means of the cell's two interfaces. The interface energy is against the bulk semiconductor and the strained contact, whose strain energy is the learned potential's, at the chemical potentials given, which are in the middle of any range that is left free, and against the pure element for any added atoms. That with no reservoir has each cell at the potentials that favour it least, of those that the two crystals allow. A relaxation has settled once its forces are under 0.12 eV/Å and the next step promises under 0.03 eV, or once they are under 0.35 eV/Å and two steps have gained under 0.03 eV.", "check_against_measurements": {"summary": "This method failed its comparison with measurements on such contacts. Against published electron barriers of 13 contacts on GaN and AlN, it was 1.16 eV off (root mean square), though studies of n-type and p-type layers differ by more than that among themselves. Within one study, the difference between two contacts was 1.00 eV off, which is worse than the 0.42 eV of predicting none. AlGaN₂, BN, most compounds and interface energies are unchecked. That comparison came before the search was made to favour stoichiometric faces, and a rerun of most of its cases was still worse than predicting none. The calculated gaps of GaN and AlN are 3.15 and 5.61 eV, against a measured 3.43 (Liu et al., MRS Proceedings) and 6.02 (Physical Review B 82, 075208, 2010). So these values are this method's, and aren't known to be a real contact's.", "properties": {}}, "notes": ["every interface is clean and at 0 K; the search lets the outer 3 to 4 Å of each crystal mix, which for a reactive metal can take up most or all of the contact, as that may be only 11 Å thick", "the search is short and can miss the lowest arrangement, and the barriers have no image lowering or band bending", "the k-mesh is shifted to leave out the zone's centre, so states at a band's very edge aren't sampled; a negative barrier means that the Fermi level lies in the band, and its size is rough", "VASP supplied the band edges' small steps from the k-mesh to the true extrema, and the spin–orbit shift", "in choosing the cells, any more or less N than a stoichiometric face has was priced at whichever end of the semiconductor's range of chemical potentials favours it least"], "electron_barrier_eV": 3.18, "hole_barrier_eV": 2.6, "hse06_band_gap_eV": 5.78, "interface_energy_J_per_m2": 3.97, "interface_energy_with_no_reservoir_J_per_m2": 4.08, "values_are": "means over the cells", "cells_without_a_result": 0, "barrier_standard_error_eV": 0.16, "barrier_standard_error_is": "from the 0.27 eV by which such a contact's cells usually scatter", "chemical_potentials_against_the_elements_eV": {"B": -0.55, "N": -2.09, "Pd": -0.18}, "cells": [{"contact_face": "(010)", "contact_strains_percent": [5.2, -6.8], "area_angstrom2": 26.1, "formula": "B43N36Pd19", "electron_barrier_eV": 3.15, "hole_barrier_eV": 2.64, "interface_energy_J_per_m2": 3.68, "rough_electron_barriers_at_the_semiconductors_upper_and_lower_faces_from_the_field_in_its_middle_eV": [3.37, 2.92], "k_mesh": [6, 6, 1], "largest_force_eV_per_angstrom": 0.342, "relaxation_settled": true, "thickest_mixed_layer_angstrom": 0.0, "contact_atoms": 26, "contact_atoms_over_3.6_angstrom_from_the_semiconductors": 14, "structure_from_the_learned_potential": {"lattice_angstrom": [[5.11, 0.0, 0.0], [0.0, 5.11, 0.0], [-1.584, 1.293, 29.479]], "species": ["Pd", "Pd", "Pd", "Pd", "B", "B", "Pd", "Pd", "N", "N", "B", "B", "B", "B", "N", "N", "N", "N", "B", "B", "B", "B", "N", "N", "N", "N", "B", "B", "B", "B", "N", "N", "N", "N", "B", "B", "B", "B", "N", "N", "N", "N", "B", "B", "B", "B", "N", "N", "N", "N", "B", "B", "B", "B", "N", "N", "N", "N", "B", "B", "B", "B", "N", "N", "N", "N", "B", "B", "B", "B", "N", "N", "N", "N", "B", "B", "B", "B", "N", "N", "Pd", "Pd", "B", "Pd", "Pd", "Pd", "Pd", "Pd", "B", "B", "Pd", "Pd", "Pd", "Pd", "Pd", "Pd", "B", "B"], "cartesian_positions_angstrom": [[4.563, 4.243, -11.897], [0.482, 1.681, -11.697], [3.056, 1.248, -10.945], [1.984, 3.897, -10.927], [3.77, 0.964, -9.113], [1.322, 4.125, -9.079], [1.273, 2.123, -8.878], [3.851, 2.974, -8.887], [3.836, 5.096, -8.095], [1.269, 0.017, -8.087], [-0.004, 0.002, -7.227], [2.555, 5.11, -7.226], [0.002, 2.556, -7.172], [2.551, 2.554, -7.172], [2.55, 3.821, -6.32], [2.561, 1.287, -6.318], [0.004, 3.824, -6.314], [5.101, 1.288, -6.314], [3.834, 3.825, -5.401], [1.275, 1.285, -5.402], [3.833, 1.28, -5.398], [1.276, 3.83, -5.399], [1.278, 0.002, -4.516], [3.83, 5.107, -4.516], [3.833, 2.554, -4.508], [1.277, 2.556, -4.509], [2.556, 2.555, -3.602], [2.555, 0.0, -3.605], [5.111, 2.555, -3.601], [5.11, 0.0, -3.605], [2.555, 3.832, -2.71], [2.555, 1.278, -2.71], [5.11, 3.832, -2.71], [5.11, 1.278, -2.71], [3.832, 1.278, -1.807], [3.832, 3.832, -1.807], [1.278, 1.278, -1.807], [1.278, 3.832, -1.807], [3.832, 2.555, -0.903], [3.832, 5.11, -0.903], [1.278, 2.555, -0.903], [1.278, 5.11, -0.903], [0.0, 0.0, 0.0], [0.0, 2.555, 0.0], [2.555, 0.0, 0.0], [2.555, 2.555, 0.0], [0.0, 1.278, 0.903], [0.0, 3.832, 0.903], [2.555, 1.278, 0.903], [2.555, 3.832, 0.903], [1.278, 3.832, 1.807], [1.278, 1.278, 1.807], [3.832, 3.832, 1.807], [3.832, 1.278, 1.807], [1.278, 5.11, 2.71], [1.278, 2.555, 2.71], [3.832, 5.11, 2.71], [3.832, 2.555, 2.71], [2.557, 2.555, 3.606], [2.557, 0.001, 3.605], [-0.001, 2.555, 3.607], [-0.001, 0.001, 3.608], [2.556, 1.276, 4.506], [2.557, 3.833, 4.511], [5.106, 1.278, 4.513], [5.111, 3.832, 4.519], [1.277, 1.277, 5.394], [1.282, 3.833, 5.406], [3.83, 1.278, 5.406], [3.833, 3.833, 5.408], [1.284, 0.017, 6.307], [1.289, 2.536, 6.308], [3.823, 5.108, 6.325], [3.824, 2.557, 6.325], [2.549, 5.104, 7.148], [2.552, 2.568, 7.154], [0.002, 2.56, 7.27], [5.104, 5.102, 7.278], [0.067, 3.826, 8.076], [5.106, 1.278, 8.135], [2.085, 3.852, 8.727], [2.975, 1.28, 8.889], [0.928, 1.271, 9.22], [4.29, 3.643, 9.978], [1.164, 0.024, 10.946], [1.531, 2.533, 10.98], [4.066, 1.631, 11.95], [3.151, 4.172, 12.525], [0.005, 3.598, 12.078], [2.198, 1.017, 12.652], [0.496, -0.049, 13.606], [1.19, 2.522, 13.676], [3.005, 0.703, 14.77], [3.863, 3.24, 14.998], [0.407, 1.27, 16.089], [1.381, 3.843, 16.082], [2.494, 2.07, 16.354], [4.486, 4.563, 16.469]]}, "structure_relaxed_in_r2scan": {"lattice_angstrom": [[5.11, 0.0, 0.0], [0.0, 5.11, 0.0], [-1.645, 1.303, 29.455]], "species": ["Pd", "Pd", "Pd", "Pd", "B", "B", "Pd", "Pd", "N", "N", "B", "B", "B", "B", "N", "N", "N", "N", "B", "B", "B", "B", "N", "N", "N", "N", "B", "B", "B", "B", "N", "N", "N", "N", "B", "B", "B", "B", "N", "N", "N", "N", "B", "B", "B", "B", "N", "N", "N", "N", "B", "B", "B", "B", "N", "N", "N", "N", "B", "B", "B", "B", "N", "N", "N", "N", "B", "B", "B", "B", "N", "N", "N", "N", "B", "B", "B", "B", "N", "N", "Pd", "Pd", "B", "Pd", "Pd", "Pd", "Pd", "Pd", "B", "B", "Pd", "Pd", "Pd", "Pd", "Pd", "Pd", "B", "B"], "cartesian_positions_angstrom": [[4.612, 4.23, -11.85], [0.536, 1.692, -11.769], [3.115, 1.279, -10.977], [2.021, 3.916, -10.932], [3.778, 0.99, -9.126], [1.324, 4.11, -9.095], [1.261, 2.104, -8.89], [3.833, 3.006, -8.898], [3.839, 5.112, -8.104], [1.266, -0.001, -8.087], [-0.006, 0.001, -7.235], [2.557, 5.108, -7.244], [-0.003, 2.556, -7.186], [2.55, 2.556, -7.19], [2.553, 3.822, -6.321], [2.558, 1.287, -6.327], [0.003, 3.823, -6.315], [5.103, 1.29, -6.315], [3.834, 3.827, -5.409], [1.277, 1.285, -5.413], [3.83, 1.281, -5.411], [1.278, 3.832, -5.408], [1.275, 0.006, -4.516], [3.831, 5.111, -4.515], [3.839, 2.553, -4.506], [1.282, 2.556, -4.509], [2.559, 2.555, -3.608], [2.553, -0.0, -3.613], [5.116, 2.555, -3.607], [5.109, -0.0, -3.61], [2.555, 3.832, -2.71], [2.555, 1.278, -2.71], [5.11, 3.832, -2.71], [5.11, 1.278, -2.71], [3.832, 1.278, -1.807], [3.832, 3.832, -1.807], [1.278, 1.278, -1.807], [1.278, 3.832, -1.807], [3.832, 2.555, -0.903], [3.832, 5.11, -0.903], [1.278, 2.555, -0.903], [1.278, 5.11, -0.903], [0.0, 0.0, 0.0], [0.0, 2.555, 0.0], [2.555, 0.0, 0.0], [2.555, 2.555, 0.0], [0.0, 1.278, 0.903], [0.0, 3.832, 0.903], [2.555, 1.278, 0.903], [2.555, 3.832, 0.903], [1.278, 3.832, 1.807], [1.278, 1.278, 1.807], [3.832, 3.832, 1.807], [3.832, 1.278, 1.807], [1.278, 5.11, 2.71], [1.278, 2.555, 2.71], [3.832, 5.11, 2.71], [3.832, 2.555, 2.71], [2.555, 2.553, 3.611], [2.557, -0.002, 3.612], [-0.001, 2.552, 3.621], [-0.002, -0.003, 3.616], [2.555, 1.275, 4.501], [2.559, 3.829, 4.509], [5.102, 1.271, 4.517], [5.107, 3.832, 4.523], [1.278, 1.281, 5.4], [1.282, 3.835, 5.419], [3.824, 1.277, 5.421], [3.83, 3.828, 5.421], [1.292, 0.024, 6.308], [1.282, 2.534, 6.312], [3.826, 5.106, 6.328], [3.819, 2.554, 6.336], [2.555, 5.086, 7.168], [2.545, 2.566, 7.176], [-0.0, 2.561, 7.266], [5.112, 5.1, 7.276], [0.069, 3.825, 8.071], [5.108, 1.278, 8.119], [2.076, 3.839, 8.757], [2.996, 1.262, 8.911], [0.926, 1.285, 9.214], [4.315, 3.574, 9.971], [1.087, 0.05, 10.945], [1.568, 2.537, 11.01], [4.096, 1.716, 12.046], [3.142, 4.268, 12.482], [0.015, 3.628, 12.096], [2.198, 1.037, 12.662], [0.494, -0.021, 13.616], [1.238, 2.551, 13.687], [3.018, 0.701, 14.812], [3.856, 3.236, 14.931], [0.398, 1.314, 16.085], [1.383, 3.889, 16.053], [2.459, 2.074, 16.374], [4.466, 4.594, 16.381]]}}, {"contact_face": "(100)", "contact_strains_percent": [5.2, 0.4], "area_angstrom2": 39.2, "formula": "B66N58Pd27", "electron_barrier_eV": 3.45, "hole_barrier_eV": 2.33, "interface_energy_J_per_m2": 4.26, "rough_electron_barriers_at_the_semiconductors_upper_and_lower_faces_from_the_field_in_its_middle_eV": [3.55, 3.34], "k_mesh": [6, 4, 1], "largest_force_eV_per_angstrom": 0.247, "relaxation_settled": true, "thickest_mixed_layer_angstrom": 0.2, "contact_atoms": 35, "contact_atoms_over_3.6_angstrom_from_the_semiconductors": 17, "structure_from_the_learned_potential": {"lattice_angstrom": [[5.11, 0.0, 0.0], [0.0, 7.665, 0.0], [-2.495, 0.974, 29.615]], "species": ["Pd", "Pd", "B", "Pd", "Pd", "Pd", "B", "Pd", "Pd", "N", "N", "N", "B", "B", "B", "B", "B", "B", "N", "N", "N", "N", "N", "N", "B", "B", "B", "B", "B", "B", "N", "N", "N", "N", "N", "N", "B", "B", "B", "B", "B", "B", "N", "N", "N", "N", "N", "N", "B", "B", "B", "B", "B", "B", "N", "N", "N", "N", "N", "N", "B", "B", "B", "B", "B", "B", "N", "N", "N", "N", "N", "N", "B", "B", "B", "B", "B", "B", "N", "N", "N", "N", "N", "N", "B", "B", "B", "B", "B", "B", "N", "N", "N", "N", "N", "N", "B", "B", "B", "B", "B", "B", "N", "N", "N", "N", "N", "N", "B", "B", "B", "B", "B", "B", "N", "N", "N", "N", "N", "N", "B", "B", "B", "B", "Pd", "Pd", "N", "Pd", "Pd", "B", "Pd", "Pd", "B", "Pd", "Pd", "Pd", "Pd", "B", "Pd", "Pd", "B", "Pd", "Pd", "Pd", "Pd", "B", "Pd", "Pd", "B", "Pd", "Pd"], "cartesian_positions_angstrom": [[2.247, 6.841, -11.195], [1.989, 4.134, -10.84], [3.298, 1.436, -10.727], [4.574, 5.36, -10.278], [1.371, 1.658, -9.96], [3.777, 0.123, -8.964], [1.344, 3.94, -8.873], [3.792, 2.942, -8.837], [1.209, 7.107, -8.767], [1.251, 2.685, -8.079], [3.856, 4.984, -8.077], [1.287, 5.12, -8.029], [2.603, 5.103, -7.24], [5.086, 5.091, -7.223], [2.555, 7.651, -7.197], [2.479, 2.583, -7.178], [0.049, 2.589, -7.179], [5.064, 7.651, -7.182], [2.536, 1.276, -6.355], [5.1, 1.281, -6.349], [2.575, 6.396, -6.319], [5.081, 6.392, -6.307], [2.559, 3.826, -6.275], [5.106, 3.828, -6.266], [3.82, 1.278, -5.413], [1.274, 6.379, -5.418], [1.271, 1.271, -5.404], [1.282, 3.836, -5.381], [3.829, 3.826, -5.387], [3.825, 6.389, -5.391], [1.272, -0.005, -4.523], [1.282, 5.113, -4.505], [1.277, 2.544, -4.508], [3.824, 2.541, -4.508], [3.827, 0.006, -4.512], [3.827, 5.111, -4.505], [2.552, 0.002, -3.606], [2.554, 2.557, -3.594], [2.558, 5.107, -3.6], [5.104, -0.0, -3.606], [5.103, 2.554, -3.602], [5.106, 5.112, -3.605], [2.555, 1.278, -2.71], [2.555, 3.832, -2.71], [2.555, 6.387, -2.71], [5.11, 1.278, -2.71], [5.11, 3.832, -2.71], [5.11, 6.387, -2.71], [3.832, 6.387, -1.807], [3.832, 1.278, -1.807], [3.832, 3.832, -1.807], [1.278, 6.387, -1.807], [1.278, 1.278, -1.807], [1.278, 3.832, -1.807], [3.832, 7.665, -0.903], [3.832, 2.555, -0.903], [3.832, 5.11, -0.903], [1.278, 7.665, -0.903], [1.278, 2.555, -0.903], [1.278, 5.11, -0.903], [0.0, 5.11, 0.0], [0.0, 0.0, 0.0], [0.0, 2.555, 0.0], [2.555, 5.11, 0.0], [2.555, 0.0, 0.0], [2.555, 2.555, 0.0], [0.0, 6.387, 0.903], [0.0, 1.278, 0.903], [0.0, 3.832, 0.903], [2.555, 6.387, 0.903], [2.555, 1.278, 0.903], [2.555, 3.832, 0.903], [1.278, 3.832, 1.807], [1.278, 6.387, 1.807], [1.278, 1.278, 1.807], [3.832, 3.832, 1.807], [3.832, 6.387, 1.807], [3.832, 1.278, 1.807], [1.278, 5.11, 2.71], [1.278, 7.665, 2.71], [1.278, 2.555, 2.71], [3.832, 5.11, 2.71], [3.832, 7.665, 2.71], [3.832, 2.555, 2.71], [2.558, 2.555, 3.611], [2.555, 5.106, 3.607], [2.553, 0.002, 3.606], [-0.001, 2.556, 3.611], [0.002, 5.107, 3.606], [0.004, 0.001, 3.605], [2.557, 3.833, 4.518], [2.558, 1.277, 4.516], [0.0, 1.276, 4.513], [-0.001, 3.834, 4.515], [0.001, 6.386, 4.513], [2.555, 6.385, 4.516], [3.836, 1.279, 5.406], [3.835, 3.832, 5.413], [3.835, 6.384, 5.406], [1.277, 6.386, 5.415], [1.279, 1.278, 5.408], [1.278, 3.833, 5.409], [3.832, 7.651, 6.299], [3.834, 2.551, 6.309], [3.836, 5.123, 6.312], [1.275, 2.556, 6.314], [1.281, 7.662, 6.316], [1.278, 5.111, 6.322], [2.563, 0.011, 7.207], [5.106, 0.017, 7.203], [2.555, 5.099, 7.222], [0.006, 5.093, 7.222], [2.526, 2.557, 7.23], [0.026, 2.554, 7.23], [2.612, 1.259, 8.071], [2.608, 3.846, 8.087], [5.044, 1.269, 8.088], [5.051, 3.833, 8.099], [0.014, 6.389, 8.139], [2.572, 6.389, 8.163], [3.82, 3.719, 8.912], [3.816, 1.376, 8.913], [3.863, 6.391, 8.999], [1.293, 6.488, 9.006], [1.248, 0.968, 9.665], [1.259, 3.998, 9.722], [3.716, 2.547, 9.859], [3.974, 0.046, 10.645], [3.997, 5.056, 10.675], [2.758, 2.59, 10.941], [1.38, 6.362, 11.16], [4.904, 2.551, 11.769], [3.25, 6.364, 12.308], [2.137, 1.189, 12.399], [2.115, 3.941, 12.424], [4.69, 0.059, 13.271], [4.626, 4.995, 13.362], [0.767, 2.556, 13.63], [2.138, 6.393, 14.021], [3.797, 2.532, 14.422], [0.093, 6.364, 14.879], [1.356, 1.199, 15.176], [1.385, 3.917, 15.182], [3.86, 0.073, 15.89], [3.878, 5.031, 16.073], [2.738, 2.606, 16.312], [1.268, 6.341, 16.668], [4.777, 2.574, 17.041], [3.278, 6.517, 17.632], [2.256, 1.163, 17.909], [2.022, 3.887, 17.951]]}, "structure_relaxed_in_r2scan": {"lattice_angstrom": [[5.11, 0.0, 0.0], [0.0, 7.665, 0.0], [-2.374, 0.909, 29.646]], "species": ["Pd", "Pd", "B", "Pd", "Pd", "Pd", "B", "Pd", "Pd", "N", "N", "N", "B", "B", "B", "B", "B", "B", "N", "N", "N", "N", "N", "N", "B", "B", "B", "B", "B", "B", "N", "N", "N", "N", "N", "N", "B", "B", "B", "B", "B", "B", "N", "N", "N", "N", "N", "N", "B", "B", "B", "B", "B", "B", "N", "N", "N", "N", "N", "N", "B", "B", "B", "B", "B", "B", "N", "N", "N", "N", "N", "N", "B", "B", "B", "B", "B", "B", "N", "N", "N", "N", "N", "N", "B", "B", "B", "B", "B", "B", "N", "N", "N", "N", "N", "N", "B", "B", "B", "B", "B", "B", "N", "N", "N", "N", "N", "N", "B", "B", "B", "B", "B", "B", "N", "N", "N", "N", "N", "N", "B", "B", "B", "B", "Pd", "Pd", "N", "Pd", "Pd", "B", "Pd", "Pd", "B", "Pd", "Pd", "Pd", "Pd", "B", "Pd", "Pd", "B", "Pd", "Pd", "Pd", "Pd", "B", "Pd", "Pd", "B", "Pd", "Pd"], "cartesian_positions_angstrom": [[2.082, 6.901, -11.232], [1.861, 4.164, -10.87], [3.193, 1.542, -10.742], [4.455, 5.441, -10.268], [1.265, 1.672, -9.977], [3.791, 0.214, -9.022], [1.37, 3.951, -8.878], [3.794, 2.973, -8.892], [1.228, 7.117, -8.779], [1.256, 2.687, -8.096], [3.867, 4.969, -8.111], [1.296, 5.141, -8.044], [2.613, 5.109, -7.25], [5.093, 5.088, -7.228], [2.612, 7.651, -7.22], [2.496, 2.581, -7.204], [0.034, 2.584, -7.205], [5.04, 7.652, -7.207], [2.546, 1.276, -6.362], [5.108, 1.276, -6.356], [2.581, 6.396, -6.326], [5.093, 6.394, -6.317], [2.561, 3.829, -6.292], [5.116, 3.82, -6.283], [3.828, 1.278, -5.434], [1.281, 6.393, -5.429], [1.278, 1.278, -5.426], [1.283, 3.833, -5.401], [3.836, 3.831, -5.414], [3.834, 6.382, -5.413], [1.275, 0.008, -4.524], [1.286, 5.116, -4.512], [1.277, 2.547, -4.507], [3.825, 2.544, -4.52], [3.828, 0.001, -4.525], [3.842, 5.112, -4.507], [2.555, 0.002, -3.615], [2.555, 2.547, -3.609], [2.564, 5.116, -3.615], [5.105, 0.002, -3.616], [5.103, 2.549, -3.614], [5.117, 5.114, -3.612], [2.555, 1.278, -2.71], [2.555, 3.832, -2.71], [2.555, 6.387, -2.71], [5.11, 1.278, -2.71], [5.11, 3.832, -2.71], [5.11, 6.387, -2.71], [3.832, 6.387, -1.807], [3.832, 1.278, -1.807], [3.832, 3.832, -1.807], [1.278, 6.387, -1.807], [1.278, 1.278, -1.807], [1.278, 3.832, -1.807], [3.832, 7.665, -0.903], [3.832, 2.555, -0.903], [3.832, 5.11, -0.903], [1.278, 7.665, -0.903], [1.278, 2.555, -0.903], [1.278, 5.11, -0.903], [0.0, 5.11, 0.0], [0.0, 0.0, 0.0], [0.0, 2.555, 0.0], [2.555, 5.11, 0.0], [2.555, 0.0, 0.0], [2.555, 2.555, 0.0], [0.0, 6.387, 0.903], [0.0, 1.278, 0.903], [0.0, 3.832, 0.903], [2.555, 6.387, 0.903], [2.555, 1.278, 0.903], [2.555, 3.832, 0.903], [1.278, 3.832, 1.807], [1.278, 6.387, 1.807], [1.278, 1.278, 1.807], [3.832, 3.832, 1.807], [3.832, 6.387, 1.807], [3.832, 1.278, 1.807], [1.278, 5.11, 2.71], [1.278, 7.665, 2.71], [1.278, 2.555, 2.71], [3.832, 5.11, 2.71], [3.832, 7.665, 2.71], [3.832, 2.555, 2.71], [2.552, 2.552, 3.615], [2.553, 5.112, 3.614], [2.553, 0.0, 3.615], [0.003, 2.554, 3.614], [0.002, 5.113, 3.614], [0.002, 0.002, 3.614], [2.552, 3.832, 4.516], [2.557, 1.276, 4.522], [0.004, 1.278, 4.519], [0.003, 3.833, 4.514], [0.004, 6.39, 4.51], [2.553, 6.388, 4.512], [3.837, 1.279, 5.422], [3.833, 3.833, 5.416], [3.834, 6.383, 5.406], [1.278, 6.385, 5.42], [1.279, 1.28, 5.426], [1.277, 3.833, 5.422], [3.834, 7.65, 6.305], [3.834, 2.558, 6.31], [3.835, 5.12, 6.309], [1.271, 2.559, 6.326], [1.276, 7.663, 6.326], [1.279, 5.109, 6.329], [2.56, 0.01, 7.216], [5.104, 0.01, 7.217], [2.562, 5.1, 7.22], [-0.003, 5.093, 7.219], [2.53, 2.556, 7.239], [0.017, 2.553, 7.242], [2.603, 1.256, 8.091], [2.604, 3.854, 8.091], [5.038, 1.266, 8.098], [5.043, 3.837, 8.099], [0.011, 6.384, 8.139], [2.575, 6.389, 8.16], [3.816, 3.746, 8.92], [3.813, 1.371, 8.916], [3.865, 6.382, 9.001], [1.296, 6.391, 9.033], [1.234, 0.954, 9.686], [1.236, 4.139, 9.687], [3.711, 2.556, 9.854], [3.992, 0.044, 10.667], [3.999, 5.069, 10.685], [2.799, 2.568, 10.962], [1.386, 6.382, 11.233], [4.91, 2.561, 11.802], [3.22, 6.404, 12.305], [2.146, 1.178, 12.408], [2.128, 3.936, 12.417], [4.695, 0.084, 13.288], [4.639, 5.021, 13.352], [0.795, 2.556, 13.624], [2.161, 6.388, 14.068], [3.812, 2.564, 14.423], [0.12, 6.375, 14.877], [1.378, 1.202, 15.167], [1.382, 3.921, 15.174], [3.876, 0.093, 15.897], [3.876, 5.055, 16.065], [2.738, 2.571, 16.296], [1.264, 6.343, 16.705], [4.766, 2.596, 17.052], [3.264, 6.524, 17.627], [2.216, 1.154, 17.909], [2.036, 3.892, 17.932]]}}, {"contact_face": "(001)", "contact_strains_percent": [0.4, -6.8], "area_angstrom2": 39.2, "formula": "B77N63Pd39", "electron_barrier_eV": 2.95, "hole_barrier_eV": 2.84, "interface_energy_J_per_m2": 3.98, "rough_electron_barriers_at_the_semiconductors_upper_and_lower_faces_from_the_field_in_its_middle_eV": [2.89, 3.0], "k_mesh": [6, 4, 1], "largest_force_eV_per_angstrom": 0.244, "relaxation_settled": true, "thickest_mixed_layer_angstrom": 0.0, "contact_atoms": 53, "contact_atoms_over_3.6_angstrom_from_the_semiconductors": 35, "structure_from_the_learned_potential": {"lattice_angstrom": [[5.11, 0.0, 0.0], [0.0, 7.665, 0.0], [-0.548, 0.765, 36.64]], "species": ["B", "B", "Pd", "Pd", "Pd", "Pd", "Pd", "B", "B", "Pd", "Pd", "Pd", "N", "N", "N", "B", "B", "B", "B", "B", "B", "N", "N", "N", "N", "N", "N", "B", "B", "B", "B", "B", "B", "N", "N", "N", "N", "N", "N", "B", "B", "B", "B", "B", "B", "N", "N", "N", "N", "N", "N", "B", "B", "B", "B", "B", "B", "N", "N", "N", "N", "N", "N", "B", "B", "B", "B", "B", "B", "N", "N", "N", "N", "N", "N", "B", "B", "B", "B", "B", "B", "N", "N", "N", "N", "N", "N", "B", "B", "B", "B", "B", "B", "N", "N", "N", "N", "N", "N", "B", "B", "B", "B", "B", "B", "N", "N", "N", "N", "N", "N", "B", "B", "B", "B", "B", "B", "N", "N", "N", "N", "N", "N", "B", "B", "B", "B", "B", "B", "N", "N", "N", "N", "N", "N", "B", "B", "B", "B", "B", "Pd", "Pd", "Pd", "Pd", "Pd", "Pd", "Pd", "B", "B", "Pd", "Pd", "Pd", "Pd", "Pd", "Pd", "B", "B", "Pd", "Pd", "Pd", "Pd", "Pd", "Pd", "B", "B", "Pd", "Pd", "Pd", "Pd", "Pd", "Pd", "B", "B", "Pd", "Pd", "Pd", "Pd", "Pd", "Pd"], "cartesian_positions_angstrom": [[1.042, 0.285, -14.024], [0.327, 3.756, -13.577], [1.35, 5.497, -13.088], [2.906, 0.128, -12.981], [2.093, 2.769, -12.766], [3.936, 4.809, -12.627], [0.436, 0.71, -11.985], [2.383, 0.348, -11.012], [2.388, 2.778, -10.728], [0.064, 3.419, -10.622], [2.546, 6.068, -10.62], [5.107, 6.165, -10.63], [2.539, 1.421, -10.001], [-0.001, 1.422, -9.898], [2.59, 3.91, -9.847], [3.857, 1.32, -9.088], [1.234, 1.329, -9.047], [3.787, 3.83, -8.946], [3.846, 6.372, -8.971], [1.258, 6.378, -8.964], [1.377, 3.847, -8.931], [3.823, 7.666, -8.173], [1.28, 7.672, -8.156], [3.836, 2.559, -8.085], [1.266, 5.123, -8.093], [3.846, 5.115, -8.099], [1.293, 2.57, -8.079], [2.562, 0.009, -7.226], [5.102, 0.01, -7.231], [0.01, 2.559, -7.19], [2.562, 2.558, -7.178], [5.109, 5.116, -7.181], [2.56, 5.112, -7.172], [2.563, 6.398, -6.32], [-0.001, 1.269, -6.318], [2.561, 1.275, -6.316], [5.112, 6.402, -6.324], [-0.0, 3.843, -6.303], [2.561, 3.837, -6.294], [3.837, 1.274, -5.404], [1.28, 1.272, -5.411], [1.28, 6.396, -5.408], [3.842, 6.396, -5.405], [3.837, 3.835, -5.393], [1.279, 3.835, -5.401], [3.833, 2.554, -4.51], [1.276, 5.114, -4.511], [1.275, 2.554, -4.518], [1.281, 7.667, -4.508], [3.836, 5.117, -4.508], [3.831, 0.001, -4.508], [2.558, -0.0, -3.602], [2.554, 2.553, -3.61], [2.556, 5.112, -3.606], [5.11, 0.0, -3.606], [5.112, 2.552, -3.607], [5.112, 5.113, -3.604], [2.555, 1.278, -2.71], [2.555, 3.832, -2.71], [2.555, 6.387, -2.71], [5.11, 1.278, -2.71], [5.11, 3.832, -2.71], [5.11, 6.387, -2.71], [3.832, 6.387, -1.807], [3.832, 1.278, -1.807], [3.832, 3.832, -1.807], [1.278, 6.387, -1.807], [1.278, 1.278, -1.807], [1.278, 3.832, -1.807], [3.832, 7.665, -0.903], [3.832, 2.555, -0.903], [3.832, 5.11, -0.903], [1.278, 7.665, -0.903], [1.278, 2.555, -0.903], [1.278, 5.11, -0.903], [0.0, 5.11, 0.0], [0.0, 0.0, 0.0], [0.0, 2.555, 0.0], [2.555, 5.11, 0.0], [2.555, 0.0, 0.0], [2.555, 2.555, 0.0], [0.0, 6.387, 0.903], [0.0, 1.278, 0.903], [0.0, 3.832, 0.903], [2.555, 6.387, 0.903], [2.555, 1.278, 0.903], [2.555, 3.832, 0.903], [1.278, 3.832, 1.807], [1.278, 6.387, 1.807], [1.278, 1.278, 1.807], [3.832, 3.832, 1.807], [3.832, 6.387, 1.807], [3.832, 1.278, 1.807], [1.278, 5.11, 2.71], [1.278, 7.665, 2.71], [1.278, 2.555, 2.71], [3.832, 5.11, 2.71], [3.832, 7.665, 2.71], [3.832, 2.555, 2.71], [2.56, 2.554, 3.608], [2.554, 5.11, 3.608], [2.56, -0.006, 3.604], [-0.004, 2.554, 3.608], [0.002, 5.107, 3.603], [-0.004, 0.0, 3.608], [2.553, 3.832, 4.518], [5.107, 3.834, 4.513], [2.555, 1.274, 4.505], [5.109, 6.38, 4.506], [2.551, 6.383, 4.514], [-0.002, 1.28, 4.509], [1.279, 1.28, 5.392], [1.274, 6.377, 5.399], [1.275, 3.834, 5.41], [3.832, 6.38, 5.4], [3.832, 3.832, 5.412], [3.831, 1.272, 5.4], [1.275, 0.009, 6.283], [1.281, 5.095, 6.316], [3.832, 7.656, 6.311], [3.82, 5.108, 6.323], [1.281, 2.558, 6.329], [3.832, 2.551, 6.329], [2.538, 7.646, 7.181], [0.013, 7.647, 7.18], [5.095, 5.122, 7.2], [0.006, 2.536, 7.202], [2.557, 2.55, 7.214], [2.56, 5.118, 7.223], [0.059, 6.4, 8.053], [2.463, 6.39, 8.076], [2.564, 1.262, 8.114], [5.094, 3.82, 8.131], [0.027, 1.25, 8.133], [2.569, 3.859, 8.192], [1.241, 6.364, 8.935], [3.845, 1.205, 8.973], [3.853, 3.706, 9.012], [1.312, 1.257, 9.009], [1.255, 3.832, 9.018], [3.803, 6.802, 9.571], [0.494, 5.022, 10.595], [3.977, 2.464, 10.666], [1.483, 7.527, 10.668], [1.465, 2.528, 10.716], [2.971, 4.978, 11.579], [4.152, 0.012, 11.946], [0.306, 1.549, 12.355], [4.414, 5.106, 12.936], [2.146, 1.189, 13.253], [0.639, 3.542, 13.173], [1.0, 6.266, 13.258], [3.509, 6.458, 14.284], [3.183, 3.707, 14.141], [4.707, 1.28, 14.386], [1.932, 5.205, 14.882], [2.906, 1.181, 15.376], [0.082, 4.931, 15.782], [1.438, 2.527, 15.955], [1.439, 7.427, 15.857], [4.01, 7.49, 16.796], [3.992, 2.579, 16.786], [2.632, 5.007, 16.892], [0.359, 1.189, 17.399], [4.465, 4.941, 17.872], [2.206, 1.141, 18.382], [0.825, 3.575, 18.511], [0.816, 6.358, 18.44], [3.405, 6.389, 19.315], [3.381, 3.59, 19.327], [4.781, 1.198, 19.491], [1.847, 5.019, 19.746], [2.93, 0.998, 20.401], [0.087, 4.922, 20.969], [1.597, 2.389, 21.2], [1.448, 7.357, 21.04], [4.039, 7.515, 21.886], [4.171, 2.698, 22.318], [2.642, 4.918, 21.649]]}, "structure_relaxed_in_r2scan": {"lattice_angstrom": [[5.11, 0.0, 0.0], [0.0, 7.665, 0.0], [-0.564, 0.811, 36.696]], "species": ["B", "B", "Pd", "Pd", "Pd", "Pd", "Pd", "B", "B", "Pd", "Pd", "Pd", "N", "N", "N", "B", "B", "B", "B", "B", "B", "N", "N", "N", "N", "N", "N", "B", "B", "B", "B", "B", "B", "N", "N", "N", "N", "N", "N", "B", "B", "B", "B", "B", "B", "N", "N", "N", "N", "N", "N", "B", "B", "B", "B", "B", "B", "N", "N", "N", "N", "N", "N", "B", "B", "B", "B", "B", "B", "N", "N", "N", "N", "N", "N", "B", "B", "B", "B", "B", "B", "N", "N", "N", "N", "N", "N", "B", "B", "B", "B", "B", "B", "N", "N", "N", "N", "N", "N", "B", "B", "B", "B", "B", "B", "N", "N", "N", "N", "N", "N", "B", "B", "B", "B", "B", "B", "N", "N", "N", "N", "N", "N", "B", "B", "B", "B", "B", "B", "N", "N", "N", "N", "N", "N", "B", "B", "B", "B", "B", "Pd", "Pd", "Pd", "Pd", "Pd", "Pd", "Pd", "B", "B", "Pd", "Pd", "Pd", "Pd", "Pd", "Pd", "B", "B", "Pd", "Pd", "Pd", "Pd", "Pd", "Pd", "B", "B", "Pd", "Pd", "Pd", "Pd", "Pd", "Pd", "B", "B", "Pd", "Pd", "Pd", "Pd", "Pd", "Pd"], "cartesian_positions_angstrom": [[1.056, 0.226, -14.063], [0.276, 3.751, -13.659], [1.355, 5.496, -13.168], [2.921, 0.144, -13.039], [2.041, 2.788, -12.794], [3.929, 4.803, -12.65], [0.446, 0.652, -12.037], [2.357, 0.33, -11.068], [2.344, 2.749, -10.746], [0.059, 3.422, -10.654], [2.548, 6.034, -10.675], [5.115, 6.146, -10.668], [2.536, 1.393, -10.03], [0.003, 1.408, -9.949], [2.576, 3.882, -9.873], [3.855, 1.316, -9.129], [1.239, 1.321, -9.089], [3.792, 3.825, -8.996], [3.823, 6.361, -9.013], [1.278, 6.367, -9.002], [1.343, 3.84, -8.983], [3.824, 7.659, -8.193], [1.272, 7.662, -8.183], [3.836, 2.554, -8.122], [1.266, 5.113, -8.114], [3.848, 5.105, -8.115], [1.288, 2.559, -8.109], [2.552, 0.003, -7.261], [5.104, 0.004, -7.262], [0.004, 2.547, -7.228], [2.561, 2.548, -7.218], [5.11, 5.111, -7.207], [2.557, 5.109, -7.206], [2.559, 6.394, -6.332], [-0.002, 1.267, -6.332], [2.556, 1.266, -6.333], [5.106, 6.397, -6.331], [-0.0, 3.83, -6.319], [2.557, 3.832, -6.317], [3.831, 1.273, -5.427], [1.278, 1.269, -5.429], [1.277, 6.391, -5.429], [3.833, 6.392, -5.421], [3.833, 3.83, -5.418], [1.278, 3.834, -5.421], [3.827, 2.552, -4.516], [1.279, 5.113, -4.519], [1.279, 2.553, -4.525], [1.278, 7.661, -4.522], [3.831, 5.11, -4.515], [3.833, 0.001, -4.518], [2.554, -0.0, -3.614], [2.551, 2.553, -3.613], [2.554, 5.112, -3.612], [5.112, 0.0, -3.614], [5.11, 2.553, -3.618], [5.111, 5.112, -3.615], [2.555, 1.278, -2.71], [2.555, 3.832, -2.71], [2.555, 6.387, -2.71], [5.11, 1.278, -2.71], [5.11, 3.832, -2.71], [5.11, 6.387, -2.71], [3.832, 6.387, -1.807], [3.832, 1.278, -1.807], [3.832, 3.832, -1.807], [1.278, 6.387, -1.807], [1.278, 1.278, -1.807], [1.278, 3.832, -1.807], [3.832, 7.665, -0.903], [3.832, 2.555, -0.903], [3.832, 5.11, -0.903], [1.278, 7.665, -0.903], [1.278, 2.555, -0.903], [1.278, 5.11, -0.903], [0.0, 5.11, 0.0], [0.0, 0.0, 0.0], [0.0, 2.555, 0.0], [2.555, 5.11, 0.0], [2.555, 0.0, 0.0], [2.555, 2.555, 0.0], [0.0, 6.387, 0.903], [0.0, 1.278, 0.903], [0.0, 3.832, 0.903], [2.555, 6.387, 0.903], [2.555, 1.278, 0.903], [2.555, 3.832, 0.903], [1.278, 3.832, 1.807], [1.278, 6.387, 1.807], [1.278, 1.278, 1.807], [3.832, 3.832, 1.807], [3.832, 6.387, 1.807], [3.832, 1.278, 1.807], [1.278, 5.11, 2.71], [1.278, 7.665, 2.71], [1.278, 2.555, 2.71], [3.832, 5.11, 2.71], [3.832, 7.665, 2.71], [3.832, 2.555, 2.71], [2.557, 2.556, 3.612], [2.555, 5.111, 3.611], [2.556, 0.002, 3.613], [-0.003, 2.554, 3.612], [-0.0, 5.115, 3.61], [-0.002, -0.001, 3.613], [2.559, 3.832, 4.518], [5.109, 3.834, 4.513], [2.558, 1.283, 4.516], [5.109, 6.386, 4.518], [2.558, 6.386, 4.514], [-0.001, 1.28, 4.516], [1.279, 1.285, 5.41], [1.28, 6.384, 5.414], [1.277, 3.838, 5.417], [3.832, 6.387, 5.424], [3.836, 3.836, 5.424], [3.832, 1.282, 5.42], [1.275, 0.014, 6.291], [1.282, 5.097, 6.321], [3.833, 7.668, 6.321], [3.832, 5.108, 6.332], [1.285, 2.567, 6.332], [3.837, 2.558, 6.336], [2.538, 7.658, 7.204], [0.012, 7.658, 7.212], [5.103, 5.126, 7.231], [0.009, 2.548, 7.23], [2.562, 2.558, 7.236], [2.564, 5.125, 7.24], [0.059, 6.406, 8.082], [2.458, 6.394, 8.086], [2.561, 1.267, 8.12], [5.112, 3.832, 8.151], [0.027, 1.26, 8.147], [2.573, 3.864, 8.19], [1.251, 6.369, 8.951], [3.841, 1.2, 9.006], [3.856, 3.738, 9.049], [1.316, 1.281, 9.035], [1.272, 3.836, 9.05], [3.779, 6.746, 9.596], [0.547, 5.057, 10.632], [3.993, 2.457, 10.691], [1.524, 7.54, 10.7], [1.475, 2.534, 10.716], [3.028, 4.931, 11.608], [4.193, 0.002, 11.948], [0.307, 1.559, 12.379], [4.414, 5.141, 13.025], [2.195, 1.255, 13.232], [0.606, 3.552, 13.134], [1.006, 6.296, 13.319], [3.501, 6.51, 14.287], [3.153, 3.748, 14.172], [4.748, 1.299, 14.404], [1.938, 5.266, 14.95], [2.909, 1.229, 15.35], [0.063, 4.967, 15.782], [1.455, 2.555, 16.014], [1.466, 7.46, 15.899], [4.031, 7.519, 16.793], [4.01, 2.603, 16.796], [2.62, 5.022, 16.928], [0.373, 1.216, 17.434], [4.478, 4.918, 17.869], [2.228, 1.15, 18.407], [0.828, 3.579, 18.562], [0.816, 6.359, 18.456], [3.409, 6.39, 19.316], [3.391, 3.586, 19.346], [4.8, 1.195, 19.505], [1.88, 5.021, 19.77], [2.947, 1.04, 20.428], [0.132, 4.938, 20.965], [1.604, 2.41, 21.231], [1.447, 7.381, 21.032], [4.022, 7.53, 21.874], [4.187, 2.703, 22.321], [2.69, 4.931, 21.679]]}}], "notes_on_the_results": {"notes": ["the search could add or remove atoms at the chemical potentials given, as if from a reservoir, and the interface energy includes what that gained; had the two crystals been their only source, with pure elements left over, the same cells would give 4.08 J/m², or less if those elements reacted in turn"]}, "run_times": ["structure search with the learned potential PET-MAD, 3 runs (98 to 179 atoms): 1,087 to 1,250 s each on 16 vCPUs (AMD EPYC).", "r²SCAN relaxation in our DFT code, 3 runs (98 to 179 atoms): 165 to 463 s each on 16 vCPUs (AMD EPYC).", "r²SCAN single point in our DFT code (98 atoms): 256 s on 16 vCPUs (Intel Xeon).", "r²SCAN single point in our DFT code, 2 runs (151 to 179 atoms): 197 to 240 s each on 16 vCPUs (AMD EPYC, Intel Xeon)."]}